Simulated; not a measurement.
{"formula": "Rb2TcBr2Cl4", "space_group": "I4/mmm", "property": "refractive index and optical absorption", "method": {"name": "r²SCAN+rVV10 by independent particles, moved to HSE06's gap, without excitons, local fields, phonons or spin–orbit coupling", "program": "dft", "known_error": "We have no test on magnets, and in our tests on 54 other crystals with direct gaps over 1.2 eV, it missed the refractive index measured below the gap by 3% on average."}, "notes": ["In a magnet one shift for all transitions is crude, and those within an ion's own shell, which colour many such crystals, are missing.", "The onsets share the error of HSE06's gap. In our one test on a magnet of a 4d or 5d metal HSE06's gap was about 2 eV wider than the measured one, and in 44 magnetic insulators of 3d metals it missed by 0.7 eV on average.", "The remaining notes are on the crystal's structure and ground state.", "Without a U, the gap in r²SCAN+rVV10 of a compound with moments on an open d shell can be several times too narrow.", "r²SCAN+rVV10 can choose the wrong magnetic order, or give one to a crystal that really has none."], "structure": {"cell": {"a": 7.131, "c": 10.01}, "sites": [["Rb", "4d", 0, 0.5, 0.25], ["Tc", "2a", 0, 0, 0], ["Br", "4e", 0, 0, 0.2514], ["Cl", "8h", 0.2343, 0.2343, 0]], "relaxed_in": "r²SCAN+rVV10", "starting_structure": "a calculated one from the Alexandria database"}, "values": {"refractive_index_at_long_wavelengths": 1.95, "electronic_permittivity": 3.78, "refractive_index_at_589_nm": 2.04, "refractive_index_at_589_nm_by_polarisation": {"across c": 1.99, "along c": 2.12}, "birefringence_at_long_wavelengths": 0.093, "birefringence_at_589_nm": 0.129, "abbe_number": 12, "onset_of_direct_absorption_at_1_per_μm_eV": 3.23, "onset_above_band_gap_eV": 0.14, "onset_of_direct_absorption_at_10_per_μm_eV": 3.26, "direct_absorption_at_589_nm_per_μm": 0, "efficiency_of_an_ideal_solar_cell_0.5_μm_thick_by_direct_absorption_percent": 2.4}, "ground_state": {"method": "r²SCAN+rVV10", "program": "dft", "energy_above_hull_meV_per_atom": 4, "magnetic_order": "antiferromagnetic"}, "notes_on_the_results": {"notes": ["Every transition is moved up by 1.01 eV, which makes the least direct gap 3.09 eV, as in HSE06. That is also its band gap.", "The transition across r²SCAN+rVV10's least direct gap is forbidden or nearly so: its Kane energy 2|p|²/m is under 0.01 eV. The first transition at that point whose mean Kane energy is 1 eV or more lies 1.23 eV higher.", "Up to 10 eV, the mean ε₂, smoothed by 0.1 eV, has 6 peaks, of which the lowest in energy and the most prominent are 1.9 at 3.3 eV, 3.8 at 4.8 eV, 3.2 at 6.6 eV and 2.4 at 7.5 eV.", "Sunlight (AM1.5G) offers 1.4 mA/cm² above the band gap of 3.09 eV, of which a film 500 nm thick on a mirror, with no reflection at its front, absorbs 1.0. With only the radiative loss of a perfect absorber with that gap, a film's efficiency would be 2.4%."]}, "run_times": {"this_property": ["HSE06 single point with band energies (18 atoms, 18 k-points, bands at 7 k-points, spin-polarised): 42 s on 16 vCPUs (Intel Xeon).", "r²SCAN+rVV10 single point with independent-particle optics (18 atoms, 72 k-points, 176 bands, k·p interpolation between the k-points, spin-polarised): 64 s on 16 vCPUs (Intel Xeon).", "r²SCAN+rVV10 single point with independent-particle optics (18 atoms, 72 k-points, 1 k-point for the optics, 44 empty bands, spin-polarised): 30 s on 16 vCPUs (Intel Xeon).", "Together these used 36 vCPU-minutes."]}}